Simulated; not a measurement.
{"formula": "CaNi2Si", "space_group": "P6_3/mmc", "property": "vacancy", "of": {"defect": "Si vacancy", "ends_as": "Ni on Si's site, 4.6 Å from a vacancy of Ni", "charge": 0}, "method": {"name": "r²SCAN supercell, relaxed in a fixed cell", "program": "dft", "known_error": "In 25 pure metals the vacancy's energy was 0.3 eV from the measured one on average and up to 1.1 eV off; no alloy or metallic compound was checked, and of magnetic compounds only two oxides, whose O vacancies were 0.3 and 0.9 eV too high."}, "notes": ["It is in a supercell of 56 atoms that repeats every 10.5 Å.", "In the compound the chemical potential of Si is at most its element's, and wherever it is lower, the vacancy costs less by as much."], "caution": "Some of these results are doubtful; see the notes after them.", "structure": {"cell": {"a": 3.958, "c": 9.859}, "sites": [["Ca", "2c", "1/3", "2/3", 0.25], ["Ni", "4f", "1/3", "2/3", 0.5385], ["Si", "2a", 0, 0, 0]], "relaxed_in": "r²SCAN", "starting_structure": "a measured one from the Crystallography Open Database"}, "values": {"formation_energy_with_its_atom_put_in_its_element_eV": 2.9, "the_same_with_no_atom_moved_eV": 3.78, "element_as": "Si (space group Fd-3m)", "change_of_net_moment_muB": 0.0}, "ground_state": {"method": "r²SCAN", "program": "dft", "energy_above_hull_meV_per_atom": 0, "magnetic_order": "none"}, "notes_on_the_results": {"notes": ["The energy with no atom moved is rough, since it adds the gain by relaxing as found on the relaxation's coarser k-points.", "Relaxing moves the nearest atoms: 6 Ni by between 0.02 Å inwards and 0.14 Å outwards. One Ni atom moves into the empty site and leaves its own, so the defect is an antisite, 4.6 Å from a vacancy of Ni. The distances that shorten by 0.4 Å or more, to under 3.6 Å, are 2 Ni–Ni from 3.96 to 2.32 Å, 2 Ni–Ni from 6.09 to 2.36 Å, 1 Ni–Ni from 6.86 to 2.36 Å, 2 Ca–Ni from 4.87 to 3.32 Å, 2 Ca–Ni from 6.40 to 3.32 Å and 1 Ca–Ni from 7.42 to 3.39 Å.", "The final run's finer k-points lowered the vacancy's energy by 0.12 eV, which is included. A learned potential (PET-OMat) gave DFT its first guess, and found no other low minimum by pushing the atoms around this vacancy. The potential also relaxed nearby atoms of other elements into the empty site. Only its lowest result was a further starting structure for DFT, with one Ni moved in from 4.6 Å away, though the nearest Ni lies at 2.3 Å. That led to the lowest form. A form with the site still empty could persist behind a barrier, which wasn't calculated. Such a search can miss a still lower form. Also relaxed: the same site from its first guess, 0.79 eV higher (its largest move is Ni's 0.07 Å)."]}, "run_times": {"this_property": ["The learned potential PET-OMat, relaxations of a supercell with a vacancy (55 atoms, 1 defect position): 39 s on 16 vCPUs (AMD EPYC).", "r²SCAN relaxation in a fixed cell (55 atoms, 3×3×3 k-mesh, 4 steps): 47 s on 16 vCPUs (AMD EPYC).", "r²SCAN single point, 5 runs: from 26 s (55 atoms, 3×3×3 k-mesh) to 2.8 min (55 atoms, 180 k-points) on 16 vCPUs (AMD EPYC), summing to 7.3 min.", "r²SCAN single point (8 atoms, 189 k-points): 22 s on 4 vCPUs (AMD EPYC).", "r²SCAN relaxation in a fixed cell, 2 runs (3×3×3 k-mesh, 4 steps): 3.4 min (56 atoms) and 3.4 min (55 atoms) on 16 vCPUs (Intel Xeon).", "r²SCAN single point, 3 runs (55 atoms): from 3.7 min to 6.3 min (both of those: 3×3×3 k-mesh, spin-polarised) on 16 vCPUs (Intel Xeon), summing to 15 min.", "Together these used 8.1 vCPU-hours.", "Its runs, timed or not, include those on the perfect crystal, but not any shared ones behind its element's energy.", "Besides those, the learned potential PET-OMat, relaxations with an atom of another element moved into the empty site: 11 min on 16 vCPUs (AMD EPYC), for 64 vacancies at once."]}}